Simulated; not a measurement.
{"formula": "Sc2Ni2Si3", "space_group": "Cmcm", "property": "vacancy", "of": {"defect": "Si vacancy", "site": ["Si", "8f", 0, 0.4347, 0.0653], "charge": 0}, "method": {"name": "r²SCAN supercell, relaxed in a fixed cell", "program": "dft", "known_error": "In 25 pure metals the vacancy's energy was 0.3 eV from the measured one on average and up to 1.1 eV off; no alloy or metallic compound was checked, and of magnetic compounds only two oxides, whose O vacancies were 0.3 and 0.9 eV too high."}, "notes": ["It is in a supercell of 56 atoms that repeats every 10.1 Å.", "In the compound the chemical potential of Si is at most its element's, and wherever it is lower, the vacancy costs less by as much.", "An element's sites are numbered in the order in which the structure lists them."], "structure": {"cell": {"a": 3.865, "b": 16.506, "c": 6.427}, "sites": [["Sc", "4c", 0, 0.051, 0.25], ["Sc", "4c", 0, 0.8429, 0.25], ["Ni", "8f", 0, 0.3038, 0.553], ["Si", "4c", 0, 0.2238, 0.25], ["Si", "8f", 0, 0.4347, 0.0653]], "relaxed_in": "r²SCAN", "starting_structure": "a calculated one from the Alexandria database"}, "values": {"formation_energy_with_its_atom_put_in_its_element_eV": 2.14, "the_same_with_no_atom_moved_eV": 2.45, "element_as": "Si (space group Fd-3m)", "change_of_net_moment_muB": 0.0}, "ground_state": {"method": "r²SCAN", "program": "dft", "energy_above_hull_meV_per_atom": 15, "magnetic_order": "none"}, "notes_on_the_results": {"notes": ["Of the sites that DFT relaxed, the cheapest is Si2.", "Relaxing moves the nearest atoms: 1 Ni by 0.18 Å outwards; 2 Si by 0.09 to 0.22 Å inwards; 2 Sc by 0.09 Å inwards.", "A learned potential (PET-OMat) gave DFT its first guess, and found no other low minimum by pushing the atoms around this vacancy. A further site was relaxed only with that potential, which puts Si1 higher, though it can misrank them."]}, "run_times": {"this_property": ["The learned potential PET-OMat, relaxations of a supercell with a vacancy (55 atoms, 2 defect positions): 27 s on 16 vCPUs (Intel Xeon).", "r²SCAN relaxation in a fixed cell, 2 runs (24 k-points, 5 steps): 42 s (55 atoms) and 52 s (56 atoms) on 16 vCPUs.", "r²SCAN single point, 5 runs: from 18 s (14 atoms, 720 k-points) to 2.7 min (55 atoms, 180 k-points) on 16 vCPUs, summing to 7.0 min.", "r²SCAN single point (14 atoms, 96 k-points): 7 s on 4 vCPUs (AMD EPYC).", "Together these used 2.4 vCPU-hours.", "Its runs, timed or not, include those on the perfect crystal, but not any shared ones behind its element's energy."]}}